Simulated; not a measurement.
{"formula": "GaAlP2", "space_group": "R3m", "property": "point defect", "of": {"defect": "Cr on Ga's site"}, "method": {"name": "HSE06 supercell at one k-point, with the atoms held where r²SCAN left them after a search in PBEsol, and corrected for its size", "program": "VASP 6.6.1, with our DFT code for the band gap and the permittivities, and pydefect 0.10.1 for the correction", "known_error": "Twelve levels of V to Ni in five semiconductors, none an oxide or halide, lay 0.2 eV too near the valence band on average and up to 0.75."}, "notes": ["Charges from +3 to −3 were calculated, in a supercell of 48 atoms whose images lie 10.2 Å apart. There, at one mean-value k-point, away from Γ, VASP relaxed 33 defect structures with PBEsol, and then, with r²SCAN, the best at each charge that the defect held. A relaxation stops, often at its first step in the second functional, once it is predicted to gain under 4 meV more in the first or 8 meV in the second, and that gain is counted. One that runs out of steps may have up to 50 meV left. The size correction (after Kumagai and Oba) uses a static permittivity of 10.4 to 10.5 by axis.", "Only the nearest neighbours are listed, so longer bonds may be left out.", "The remaining notes are on the crystal's structure and ground state.", "The gap in r²SCAN is typically 20 to 30% too narrow, by our tests."], "caution": "Some of these results are doubtful; see the notes after them.", "structure": {"cell": {"a": 3.866, "c": 18.936}, "sites": [["Ga", "3a", 0, 0, 0], ["Al", "3a", 0, 0, 0.4997], ["P", "3a", 0, 0, 0.125], ["P", "3a", 0, 0, 0.6249]], "relaxed_in": "r²SCAN", "starting_structure": "a guess, made by putting other elements into another crystal's structure, and relaxing or resizing it with learned potentials"}, "values": {"host_band_gap_eV": 2.26, "stable_charges": [1, 0, -1, -2], "transition_levels": [{"charges": "+1/0", "above_valence_band_eV": 0.32, "below_conduction_band_eV": 1.94}, {"charges": "0/-1", "above_valence_band_eV": 1.16, "below_conduction_band_eV": 1.1}, {"charges": "-1/-2", "above_valence_band_eV": 2.19, "below_conduction_band_eV": 0.07}]}, "ground_state": {"method": "r²SCAN", "program": "our DFT code", "energy_above_hull_meV_per_atom": 3, "magnetic_order": "none"}, "notes_on_the_results": {"notes": ["VASP then ran HSE06 on four of the defect's structures and on the perfect cell, with the atoms held. Those are the states that were stable in r²SCAN or might become so, and the hybrid hasn't tested any other charge. The valence-band top is the perfect cell's highest level, moved by r²SCAN's step from its k-point to the true top, and the gap of 2.3 eV is HSE06's by our DFT code.", "As the Fermi level rises through the gap, the defect's charge goes from +1 to 0, then −1, then −2. (+1/0) lies 0.32 eV above the valence-band top and 1.94 eV below the conduction-band bottom. (0/−1) lies 1.16 eV above the valence-band top and 1.10 eV below the conduction-band bottom. (−1/−2) lies 2.19 eV above the valence-band top and 0.07 eV below the conduction-band bottom.", "Counting from the valence-band top, the study from r²SCAN's energies, in the same gap, has (+1/0) at 0.60 eV; (0/−1) at 1.42 eV; (−1/−2) at 2.16 eV.", "At a charge of +1, with two unpaired electrons and 80% of the atoms' spin on one Cr, it has 4 P at 2.32 Å, where Ga had 4 P at 2.37 Å. At a charge of 0, with three unpaired electrons and 87% of the atoms' spin on one Cr, it has 4 P at 2.35 Å, where Ga had 4 P at 2.37 Å. At a charge of −1, with four unpaired electrons and 92% of the atoms' spin on one Cr, it has 4 P at 2.38 to 2.41 Å, where Ga had 4 P at 2.37 Å. At a charge of −2, with five unpaired electrons and 90% of the atoms' spin on one Cr, it has 4 P at 2.40 Å, where Ga had 4 P at 2.37 Å.", "Where Cr has a partly filled d or f shell, its levels are less sure, since its structures and spins are r²SCAN's, and a hybrid too can misplace such a shell. That near the conduction-band bottom, and at so high a charge, (−1/−2) may not lie in the gap at all, given the error of the correction for the cell's size."]}, "run_times": {"this_property": ["Our DFT code, r²SCAN single point (4 atoms, 108 k-points): 4 s on 4 vCPUs (AMD EPYC).", "Our DFT code, HSE06 single point with band energies (4 atoms, 108 k-points, bands at 1 k-point): 13 s on 16 vCPUs (AMD EPYC).", "Our DFT code, r²SCAN single point with band energies (4 atoms, 256 k-points, bands at 4 k-points): 3 s on 4 vCPUs (AMD EPYC).", "Our DFT code, r²SCAN DFPT Γ-point phonons, permittivity and Born charges with their ground state (4 atoms, 196 k-points, further k-points of its own for the field's response): 23 s on 4 vCPUs (AMD EPYC).", "pydefect, finite-size charge corrections, 37 runs: 1 to 3 s each on 4 vCPUs, summing to 69 s.", "Its runs, timed or not, include those on the perfect crystal, and the semilocal search for the defect's structures."]}}